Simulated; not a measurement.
{"formula": "BiSbTe3", "space_group": "P2/m", "property": "point defect", "of": {"defect": "N on Te's site", "site": ["Te", "2n", 0.2762, 0.5, 0.3593]}, "method": {"name": "HSE06 supercell at one k-point, with the atoms relaxed from where r²SCAN+rVV10 left them after a search in PBEsol, and corrected for its size, with r²SCAN+rVV10's changes of energy in a larger supercell of 100 atoms", "program": "VASP 6.6.1, with our DFT code for the band gap and the permittivities, and pydefect 0.10.1 for the correction", "known_error": "Only two deep acceptors' levels were checked, which were 0.06 and 0.13 eV deeper than measured; those tests had no larger supercell and no relaxation in the hybrid."}, "notes": ["Only the nearest neighbours are listed, so longer bonds may be left out. An element's sites are numbered in the order in which the structure lists them.", "A shallow level's depth isn't the hybrid's own, since the model takes its mass and permittivity from the study in r²SCAN.", "The remaining notes are on the crystal's structure and ground state.", "The ground state's two gaps alone don't show whether spin–orbit coupling has inverted the bands.", "Without spin–orbit coupling, the gap in r²SCAN+rVV10 of a compound of Pb, Bi or Po can be far wider than the real one, as it is in PbTe and Bi₂Te₃.", "With spin–orbit coupling a gap in r²SCAN+rVV10 is usually too narrow, unless the bands are inverted, so it needn't be nearer the real one than the gap without."], "structure": {"cell": {"a": 7.521, "b": 4.338, "c": 10.715, "beta": 103.49}, "sites": [["Bi", "2m", 0.3964, 0, 0.1946], ["Sb", "2n", 0.1015, 0.5, 0.8087], ["Te", "1a", 0, 0, 0], ["Te", "1e", 0.5, 0.5, 0], ["Te", "2m", 0.207, 0, 0.6467], ["Te", "2n", 0.2762, 0.5, 0.3593]], "relaxed_in": "r²SCAN+rVV10", "starting_structure": "an ordered model of a disordered alloy, made by putting other elements into a structure from the Materials Project or the Crystallography Open Database and relaxing it with the learned potential PET-OMat"}, "values": {"host_band_gap_eV": 0.65, "stable_charges": [0, -1], "transition_levels": [{"charges": "0/-1", "above_valence_band_eV": 0.0, "below_conduction_band_eV": 0.65, "kind": "shallow acceptor"}]}, "ground_state": {"method": "r²SCAN+rVV10", "program": "our DFT code", "energy_above_hull_meV_per_atom": 0, "magnetic_order": "none"}, "notes_on_the_results": {"notes": ["Charges from +1 to −1 were calculated, in a supercell of 50 atoms whose images lie 11.5 Å apart. There, at one mean-value k-point, away from Γ, VASP relaxed 43 defect structures with PBEsol, and then, with r²SCAN+rVV10, the best at each charge that the defect held. A relaxation stops, often at its first step in the second functional, once it is predicted to gain under 4 meV more in the first or 8 meV in the second, and that gain is counted. One that runs out of steps may have up to 50 meV left. The size correction (after Kumagai and Oba) uses a static permittivity of 23 to 154 by axis, from our DFT code's perturbation theory with r²SCAN. That functional gives this crystal a direct gap of only 0.49 eV, so the permittivity is a rough one, from a coarse k-mesh that avoids the points of high symmetry. Each of three sites of Te had its own search through the charges. The numbers here are for the site Te4, on which the defect costs least in r²SCAN+rVV10, to within 0.05 eV, at a charge of −1. Of the four sites that Te has, only three were calculated.", "VASP then relaxed the perfect cell and four of the defect's structures in HSE06, on the same lattice but without dispersion forces. The perfect cell's atoms moved by up to 0.07 Å, which gained 0.09 eV, and the defect's structures were given the same moves beforehand. The valence-band top is the perfect cell's highest level, moved by r²SCAN's step from its k-point to the true top. The gap of 0.65 eV is HSE06's by our DFT code on r²SCAN's structure, plus the 0.02 eV by which relaxing widened it at the cell's k-point. These values leave out spin–orbit coupling, which narrows the ground state's gap by 0.37 eV.", "With r²SCAN+rVV10, VASP also relaxed the states that are stable or nearly so in a larger supercell, of 100 atoms whose images lie 15.1 Å apart, and corrected them likewise. That changed their energies by +0.08 eV at −1. HSE06 wasn't run in that cell, and its energies at those charges are given the same changes.", "As the Fermi level rises through the gap, the defect's charge goes from 0 to −1. (0/−1) is shallow: no deeper state of its hole was found, and a hydrogen-like model with a calculated band mass of 0.18 free-electron masses binds it by under 0.01 eV. No positive state was found to be stable in the gap (though the crossing (+1/−1) lies only 0.18 eV inside the valence band).", "Counting from the valence-band top, the study from r²SCAN+rVV10's energies, in HSE06's gap of 0.63 eV on r²SCAN's structure, has (0/−1) shallow, under 0.01 eV from the valence-band top by a hydrogen-like model.", "At a charge of −1, it has 1 Sb at 2.04 Å and 2 Bi at 2.27 Å, where Te had 1 Sb at 2.95 Å and 2 Bi at 3.06 Å, and lies 1.0 Å off the site.", "At a charge of +1 it can rearrange, but the best such structure that was found misses being stable by 0.35 eV where it comes nearest: it has 1 Te at 2.07 Å, 1 Sb at 2.09 Å and 1 Bi at 2.33 Å, where Te had 1 Sb at 2.95 Å and 2 Bi at 3.06 Å, and lies 1.1 Å off the site, and one Sb atom has moved 1.0 Å towards the defect's site.", "The defect's own relaxation in HSE06 gained 0.15 eV at +1, 0.12 eV at 0 and 0.03 eV at −1.", "The levels on the other sites are only for information, and are from r²SCAN+rVV10's energies in the first supercell, counted from HSE06's valence-band top. On Te2 it costs 0.25 eV more in mid-gap, and has (0/−1) shallow, under 0.01 eV from the valence-band top by a hydrogen-like model. On Te1 it costs 0.31 eV more in mid-gap, and has (0/−1) shallow, under 0.01 eV from the valence-band top by a hydrogen-like model.", "These further numbers aren't settled. Another state at a charge of 0 isn't counted, since some of the charge is in a band. If it is counted, then by HSE06's own states, at +1, 0 and −1, (0/−1) lies 0.03 eV inside the valence band. The energy of so spread a hole depends on the cell. At its one k-point, the perfect crystal's highest filled level lies 0.21 eV below the valence-band top, and the hole gains up to 0.08 eV by exchange with itself."]}, "run_times": {"this_property": ["Our DFT code, r²SCAN single point, 2 runs (10 atoms): 9 s (30 k-points) and 19 s (120 k-points) on 4 vCPUs (AMD EPYC).", "Our DFT code, r²SCAN single point with band energies (10 atoms, 72 k-points, bands at 124 k-points): 15 s on 16 vCPUs (AMD EPYC).", "Our DFT code, r²SCAN single point with band energies, 3 runs (10 atoms): from 14 s (70 k-points, bands at 4 k-points) to 20 s (72 k-points, bands at 33 k-points) on 4 vCPUs (AMD EPYC), summing to 49 s.", "Our DFT code, HSE06 single point with band energies (10 atoms, 50 k-points, bands at 7 k-points): 4.8 min on 16 vCPUs (AMD EPYC).", "Our DFT code, r²SCAN DFPT permittivity and Born charges with their ground state (10 atoms, 30 k-points): 2.0 min on 16 vCPUs (AMD EPYC).", "Our DFT code, r²SCAN DFPT Γ-point phonons with their ground state (10 atoms, 30 k-points): 6.3 min on 16 vCPUs (AMD EPYC).", "pydefect, finite-size charge corrections, 40 runs: 2 to 4 s each on 4 vCPUs, summing to 2.0 min.", "Its runs, timed or not, include those on the perfect crystal, and the semilocal search for the defect's structures."]}}